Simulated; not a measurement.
{"formula": "CdZnTe2", "space_group": "R3m", "property": "point defect", "of": {"defect": "F on Te's site", "site": ["Te", "3a", 0, 0, 0.128]}, "method": {"name": "HSE06 supercell at one k-point, with the atoms held where r²SCAN+rVV10 left them after a search in PBEsol, and corrected for its size", "program": "VASP 6.6.1, with our DFT code for the band gap and the permittivities, and pydefect 0.10.1 for the correction", "known_error": "Twenty donors' levels were 0.13 eV from measured ones on average, but the eight deeper than 0.1 eV were 0.3 off and the worst 1.2."}, "notes": ["Charges from +1 to −3 were calculated, in a supercell of 48 atoms whose images lie 11.8 Å apart. There, at one mean-value k-point, away from Γ, VASP relaxed 23 defect structures with PBEsol, and then, with r²SCAN+rVV10, the best at each charge that the defect held. A relaxation stops, often at its first step in the second functional, once it is predicted to gain under 4 meV more in the first or 8 meV in the second, and that gain is counted. One that runs out of steps may have up to 50 meV left. The size correction (after Kumagai and Oba) uses a static permittivity of 10.5 to 10.7 by axis. Of two sites it is on the one that is lowest at a charge of +1, by 0.05 eV in PBEsol. Its other charges were started only there, and on another site its levels may differ.", "Only the nearest neighbours are listed, so longer bonds may be left out.", "The remaining notes are on the crystal's structure and ground state.", "The gap in r²SCAN+rVV10 is typically 20 to 30% too narrow, by our tests.", "With spin–orbit coupling a gap in r²SCAN+rVV10 is usually too narrow, so it needn't be nearer the real one than the gap without."], "values": {"host_band_gap_eV": 1.69, "stable_charges": [1, -1], "transition_levels": [{"charges": "+1/-1", "above_valence_band_eV": 1.27, "below_conduction_band_eV": 0.42}]}, "structure": {"cell": {"a": 4.446, "c": 21.933}, "sites": [["Cd", "3a", 0, 0, 0], ["Zn", "3a", 0, 0, 0.4977], ["Te", "3a", 0, 0, 0.128], ["Te", "3a", 0, 0, 0.6176]], "relaxed_in": "r²SCAN+rVV10", "starting_structure": "a calculated one from the Alexandria database"}, "ground_state": {"method": "r²SCAN+rVV10", "program": "our DFT code", "energy_above_hull_meV_per_atom": 21, "magnetic_order": "none"}, "notes_on_the_results": {"notes": ["VASP then ran HSE06 on five of the defect's structures and on the perfect cell, with the atoms held. Those are the states that were stable in r²SCAN or might become so, and the hybrid hasn't tested any other charge. The valence-band top is the perfect cell's highest level, moved by r²SCAN's step from its k-point to the true top, and the gap of 1.7 eV is HSE06's by our DFT code. These values leave out spin–orbit coupling, which narrows the ground state's gap by 0.27 eV.", "As the Fermi level rises through the gap, the defect's charge goes from +1 to −1. (+1/−1) lies 1.27 eV above the valence-band top and 0.42 eV below the conduction-band bottom. It takes more than one electron at once (negative U), and there the charge 0 lies 0.41 eV higher by a hydrogen-like estimate.", "Counting from the valence-band top, the study from r²SCAN+rVV10's energies, in the same gap, has (+1/−1) at 1.07 eV.", "At a charge of +1, it has 1 Zn at 1.95 Å and 1 Cd at 2.25 Å, where Te had 3 Zn at 2.69 Å and 1 Cd at 2.81 Å (of which 2 Zn are now 4.10 to 4.22 Å away), and lies 1.1 Å off the site, and 2 Zn atoms have moved 0.7 Å away from the defect's site. At a charge of −1, it has 2 Zn at 2.05 Å and 1 Cd at 2.86 Å, where Te had 3 Zn at 2.69 Å and 1 Cd at 2.81 Å (of which 1 Zn is now 3.67 Å away), and lies 1.2 Å off the site, and one Cd atom has moved 1.5 Å towards the defect's site.", "The remaining notes are on the crystal's structure and ground state.", "Another structure of this formula, one from the Materials Project in space group I-42d, lies 18 meV per atom below the crystal."]}, "run_times": {"this_property": ["Our DFT code, r²SCAN single point, 2 runs (4 atoms): 6 s (108 k-points) and 7 s (338 k-points) on 4 vCPUs (AMD EPYC).", "Our DFT code, r²SCAN single point with band energies, 3 runs (4 atoms): from 4 s (108 k-points, bands at 3 k-points) to 15 s (196 k-points, bands at 4 k-points) on 4 vCPUs (AMD EPYC), summing to 27 s.", "Our DFT code, HSE06 single point (4 atoms, 108 k-points): 17 s on 16 vCPUs (AMD EPYC).", "Our DFT code, r²SCAN DFPT Γ-point phonons, permittivity and Born charges with their ground state (4 atoms, 196 k-points, 784-point k-mesh for the density and further k-points of its own for the field's response): 33 s on 16 vCPUs (AMD EPYC).", "pydefect, finite-size charge corrections, 27 runs: 2 to 4 s each on 4 vCPUs (AMD EPYC), summing to 75 s.", "Its runs, timed or not, include those on the perfect crystal, and the semilocal search for the defect's structures."]}}